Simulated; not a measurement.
{"formula": "CaY5Al4", "space_group": "P4/mmm", "property": "electric field gradients and quadrupole couplings", "method": {"name": "r²SCAN", "program": "dft", "known_error": "In our tests on 74 crystals, 83 quadrupole couplings of various elements lay typically 10% from the measured ones, and within 25% four times in five, though small ones can be far off."}, "notes": ["The gradients are for atoms at rest. Vzz is the tensor's principal value of largest size. A coupling is the size of eQVzz/h, for the isotope's tabulated quadrupole moment Q (Stone, IAEA, INDC(NDS)-0833, 2021). A site's number counts its element's sites in the structure's order."], "caution": "Some of these results are doubtful; see the notes after them.", "values": {"sites": {"Ca": {"Vzz_1e21_V_per_m2": -1.25, "asymmetry": 0.0, "isotope": "43Ca", "quadrupole_coupling_size_MHz": 1.23, "highest_NQR_line_MHz": 0.264}, "Y1": {"Vzz_1e21_V_per_m2": -0.2, "asymmetry": 0.0}, "Y2": {"Vzz_1e21_V_per_m2": -1.19, "asymmetry": 0.0}, "Y3": {"Vzz_1e21_V_per_m2": -0.59, "asymmetry": 0.0}, "Al1": {"Vzz_1e21_V_per_m2": -0.7, "asymmetry": 0.0, "Vzz_axis": "along c", "isotope": "27Al", "quadrupole_coupling_size_MHz": 2.49, "highest_NQR_line_MHz": 0.747}, "Al2": {"Vzz_1e21_V_per_m2": 0.0}}}, "structure": {"cell": {"a": 3.604, "c": 20.231}, "sites": [["Ca", "1a", 0, 0, 0], ["Y", "1d", 0.5, 0.5, 0.5], ["Y", "2h", 0.5, 0.5, 0.1445], ["Y", "2h", 0.5, 0.5, 0.3223], ["Al", "2g", 0, 0, 0.2322], ["Al", "2g", 0, 0, 0.4113]], "relaxed_in": "r²SCAN", "starting_structure": "a calculated one from the Alexandria database"}, "ground_state": {"method": "r²SCAN", "program": "dft", "energy_above_hull_meV_per_atom": 58, "magnetic_order": "none"}, "notes_on_the_results": {"notes": ["By Löwdin's projections, Al1's p orbital along the axis of Vzz holds 0.87 electrons, and the two across it 0.75 each on average. These counts move charge from anions to cations, so they compare only between sites with like neighbours, and to about 0.03 electron. In our tests an imbalance of under 0.2 electron followed the gradient poorly.", "At Al2, Vzz is under 0.005 in size, and is counted as zero.", "At Ca, Y1, Y2 and Y3, a coarser mesh of k-points may change the gradient by up to a quarter, or by 0.04 × 10²¹ V/m² where it is small."]}, "run_times": {"this_property": ["r²SCAN single point with electric field gradients, 2 runs (10 atoms): 8 s (784 k-points) and 10 s (1,536 k-points) on 16 vCPUs (AMD EPYC).", "r²SCAN single point (10 atoms, 392 k-points): 22 s on 4 vCPUs (AMD EPYC).", "Together these used 6.3 vCPU-minutes."]}}